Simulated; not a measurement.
{"formula": "Sr3MgPtO6", "space_group": "R-3c", "property": "Seebeck coefficient against doping and temperature", "of": {"carriers": "electrons"}, "method": {"name": "Boltzmann equation at a constant relaxation time, on HSE06's bands with spin–orbit coupling, as our own script fitted them to its levels and r²SCAN's", "program": "The DFT code and BoltzTraP2 26.3.1"}, "notes": ["BoltzTraP2 interpolated the bands from 54 k-points that symmetry leaves distinct, and misses further points near the edges by about 1 meV.", "Each mass is that of one parabolic band with as many electrons and the same conductivity or Seebeck coefficient.", "The values without an axis are for grains of all orientations side by side.", "While one sign of carrier conducts, the coefficient depends on how the relaxation time changes with energy, and not on its length. The second set of values has scattering in proportion to the density of states, which in doped crystals missed measurements by more, nearly always falling short, and sometimes had the wrong sign.", "Doping only moves the Fermi level in the static crystal's bands, which is crude at 10²¹ per cm³. Phonon drag and polarons are left out, and whether the crystal can be so doped or so heated isn't calculated.", "The remaining notes are on the crystal's structure and ground state.", "In our tests on compounds of Rh, Ir, Pd, Pt or Au with oxygen or a halogen, the gap in r²SCAN was typically 30 to 50% narrower than HSE06's, which may itself be too wide."], "caution": "Some of these results are doubtful; see the notes after them.", "values": {"net_doping_per_cm3": [1e+18, 1e+19, 1e+20, 1e+21], "seebeck_coefficient_microvolt_per_K": {"300 K": [-774, -576, -379, -193], "600 K": [-853, -654, -456, -260], "900 K": [-878, -679, -481, -282]}, "seebeck_coefficient_with_scattering_by_density_of_states_microvolt_per_K": {"300 K": [-704, -506, -310, -138], "600 K": [-827, -629, -431, -243], "900 K": [-877, -682, -485, -290]}, "seebeck_coefficient_by_axis_microvolt_per_K": {"a": {"300 K": [-790, -592, -395, -205], "600 K": [-860, -661, -463, -266], "900 K": [-881, -682, -484, -284]}, "c": {"300 K": [-758, -560, -364, -180], "600 K": [-845, -646, -448, -254], "900 K": [-874, -675, -477, -278]}}, "conductivity_over_relaxation_time_1e18_per_ohm_m_s": {"300 K": [0.0041, 0.04, 0.4, 3.7], "600 K": [0.0031, 0.031, 0.31, 3.0], "900 K": [0.0027, 0.027, 0.27, 2.6]}, "conductivity_over_relaxation_time_by_axis_1e18_per_ohm_m_s": {"a": {"300 K": [0.0029, 0.029, 0.29, 2.8], "600 K": [0.0025, 0.025, 0.25, 2.4], "900 K": [0.0022, 0.022, 0.22, 2.1]}, "c": {"300 K": [0.0063, 0.063, 0.62, 5.4], "600 K": [0.0044, 0.044, 0.44, 4.2], "900 K": [0.0037, 0.037, 0.37, 3.6]}}, "fermi_level_above_the_conduction_band_bottom_eV": {"300 K": [-0.17, -0.11, -0.05, 0.02], "600 K": [-0.4, -0.28, -0.16, -0.03], "900 K": [-0.64, -0.46, -0.29, -0.1]}, "conductivity_mass_in_electron_masses": {"300 K": [7.0, 7.0, 7.0, 7.7], "600 K": [9.0, 9.0, 9.1, 9.4], "900 K": [10, 10, 11, 11]}, "seebeck_mass_in_electron_masses": {"300 K": [8.8, 8.8, 8.8, 9.0], "600 K": [8.1, 8.1, 8.1, 7.9], "900 K": [6.5, 6.5, 6.5, 6.3]}, "highest_power_factor_over_relaxation_time_1e10_W_per_m_K2_s": {"300 K": 14, "600 K": 20, "900 K": 21}, "doping_at_that_power_factor_per_cm3": {"300 K": 1e+21, "600 K": 1e+21, "900 K": 1e+21}, "seebeck_coefficient_at_that_power_factor_microvolt_per_K": {"300 K": -193, "600 K": -260, "900 K": -282}, "gap_of_these_bands_eV": 4.43}, "structure": {"cell": {"a": 9.637, "c": 11.114}, "sites": [["Sr", "18e", 0.3655, 0, 0.25], ["Mg", "6a", 0, 0, 0.25], ["Pt", "6b", 0, 0, 0], ["O", "36f", 0.0211, 0.1724, 0.3841]], "relaxed_in": "r²SCAN", "starting_structure": "a measured one from the Crystallography Open Database"}, "ground_state": {"method": "r²SCAN", "program": "dft", "energy_above_hull_meV_per_atom": 0, "magnetic_order": "none"}, "notes_on_the_results": {"notes": ["The electrons are so heavy that they may hop rather than move in bands, which the calculation assumes.", "The bands are r²SCAN's, corrected by a fit to HSE06's own levels at 36 k-points. Near the edges the fit misses a point that is left out of it by about 2 meV, on average.", "The bands have a gap of 4.43 eV, against a gap of 3.09 eV in r²SCAN with spin–orbit coupling.", "Within 0.3 eV of their bottom, the conduction bands have minima at Γ (one valley) and at Γ (one valley, 0.17 eV higher).", "The highest power factor is sought among the dopings of 10¹⁷ to 10²¹ per cm³ that give the coefficient the carriers' own sign, and leave the Fermi level within 0.5 eV of the gap. At 300, 600 and 900 K it is still rising at one of those limits."], "on_the_method": {"known_error": "In our only tests with gaps over 1 eV in r²SCAN, on three oxides and TiCoSb, whose gaps reach 2.2 eV, it fell short of all 14 measured coefficients, typically by a third."}}, "run_times": {"this_property": ["r²SCAN+SOC single point with band energies, 4 runs (22 atoms, 32 k-points): from 13 s (bands at 6 k-points) to 43 s (bands at 59 k-points) on 16 vCPUs (AMD EPYC), summing to 94 s.", "Gaussian-process model of a hybrid's correction to the bands, 3 runs: 1 s each on 4 vCPUs (AMD EPYC), summing to 3 s.", "HSE06+SOC single point with band energies, 5 runs (22 atoms, 3×3×3 k-mesh, bands at 6 k-points, light settings): 1.9 to 2.3 min each on 32 vCPUs (AMD EPYC), summing to 10 min.", "BoltzTraP2, band interpolation and Boltzmann transport (22 atoms, 13 bands, 54 irreducible k-points): 4 s on 4 vCPUs (AMD EPYC).", "BoltzTraP2, band interpolation and search for valleys (22 atoms, 13 bands, 54 irreducible k-points): 2 s on 4 vCPUs (AMD EPYC).", "Together these used 5.9 vCPU-hours."]}}